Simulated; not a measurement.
{"formula": "NaCoNbS3", "space_group": "P2_1/m", "property": "Bader charges", "method": {"name": "r²SCAN, with Bader's analysis of the density", "program": "our DFT code", "known_error": "In our tests on over 100 crystals, our DFT code's and VASP's mean charges of an element differed by 0.01 e in the median, and by about 0.3 e at most, in perchlorates, where our DFT code's match a calculation with all the electrons."}, "notes": ["Sites are numbered by element in the order of the structure's list, and are given only where an element's atoms differ by 0.05 e or more.", "A Bader charge is not an oxidation state: in a salt it's usually smaller, and in an alloy it also counts how the atoms share the space.", "Our own script averages the atoms' charges, and gives any maximum of the density on a bond between two like atoms of a non-metal or metalloid to those atoms.", "Electrons between the atoms, as in an electride, count as an atom's unless the density has a maximum there.", "The remaining notes are on the crystal's structure and ground state.", "r²SCAN can give a metal moments that are too large, or that the real one lacks, and can choose the wrong order.", "r²SCAN puts the magnetic metals Cr, Fe and Co too low in energy beside many of their compounds, so this crystal's energy above the hull may be too high."], "caution": "The crystal's structure or ground state is in some doubt; see the notes after the results.", "values": {"mean_charges_e": {"Na": 0.88, "Co": 0.45, "Nb": 1.81, "S": -1.04}, "charges_of_unlike_sites_e": {"S1": -1.01, "S2": -1.14, "S3": -0.99}, "mean_basin_volumes_Å3": {"Na": 9.5, "Co": 11.3, "Nb": 12.3, "S": 25.9}}, "structure": {"cell": {"a": 7.528, "b": 3.493, "c": 8.966, "beta": 110.05}, "sites": [["Na", "2e", 0.2504, 0.25, 0.2753], ["Co", "2e", 0.0847, 0.25, 0.6042], ["Nb", "2e", 0.7007, 0.25, 0.1761], ["S", "2e", 0.0823, 0.25, 0.8517], ["S", "2e", 0.5597, 0.25, 0.8658], ["S", "2e", 0.7603, 0.25, 0.4595]], "relaxed_in": "r²SCAN", "starting_structure": "a calculated one from the Alexandria database"}, "ground_state": {"method": "r²SCAN", "program": "our DFT code", "energy_above_hull_meV_per_atom": 31, "magnetic_order": "antiferromagnetic", "kind_of_order_is_decided_in_this_method": false}, "notes_on_the_results": {"notes": ["The remaining notes are on the crystal's structure and ground state.", "The magnetic order is undecided, since the lowest states are too close to rank with confidence.", "The ground state's bands, in r²SCAN, touch or overlap only slightly, and that functional can close a real gap."]}, "run_times": {"this_property": ["Our DFT code, r²SCAN single point with Bader charges (24 atoms, 288 k-points, spin-polarised): 93 s on 16 vCPUs (Intel Xeon)."]}}